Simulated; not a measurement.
{"formula": "Sr4Ta2O9", "space_group": "P6_3/m", "property": "point defect", "of": {"defect": "N on O's site", "site": ["O", "6h", 0.4495, 0.04, 0.25]}, "method": {"name": "r²SCAN supercell at one k-point, searched from several starting structures in PBEsol, corrected for its size, and set against HSE06's band edges", "program": "VASP 6.6.1, with our DFT code for the band edges and the permittivity, and pydefect 0.10.1 for the correction", "known_error": "Twenty-four acceptors' levels were 0.26 eV from measured ones on average, and mostly too deep; formation energies were 0.5 eV off for Schottky and Frenkel pairs, nearly all in halides, and a like calculation of neutral oxygen vacancies was 0.8 eV off."}, "notes": ["The band edges are HSE06's, by our DFT code, 5.9 eV apart. Aligned by the mean electrostatic potential, HSE06's valence-band top lies 0.75 eV below r²SCAN's, and its conduction-band bottom 0.26 eV above r²SCAN's, whose gap is 4.88 eV with the supercell's settings. These values leave out spin–orbit coupling, which narrows the ground state's gap by 0.03 eV. Unless it is said below, a deep level stays put while those edges move, so its depth changes by that edge's shift.", "Only the nearest neighbours are listed, so longer bonds may be left out.", "The remaining notes are on the crystal's structure and ground state.", "In a wide-gap oxide of Ti, V, Nb, Ta, Mo or W, the gap in r²SCAN is typically 0 to 15% below the measured edge of absorption, by our tests."], "caution": "Some of these results are doubtful; see the notes after them.", "values": {"stable_charges": null, "transition_levels": null, "formation_energy_with_fermi_level_at_valence_band_top_eV": null, "formation_energy_with_fermi_level_in_mid_gap_eV": null}, "structure": {"cell": {"a": 5.885, "c": 15.69}, "sites": [["Sr", "2a", 0, 0, 0.25], ["Sr", "2b", 0, 0, 0], ["Sr", "4f", "1/3", "2/3", 0.1375], ["Ta", "4f", "1/3", "2/3", 0.6548], ["O", "6h", 0.4495, 0.04, 0.25], ["O", "12i", 0.0823, 0.3506, 0.6029]], "relaxed_in": "r²SCAN", "starting_structure": "a calculated one from the Alexandria database"}, "ground_state": {"method": "r²SCAN", "program": "our DFT code", "energy_above_hull_meV_per_atom": 7, "magnetic_order": "none"}, "notes_on_the_results": {"notes": ["Charges from +3 to −1 were calculated, in a supercell of 90 atoms whose images lie 10.2 Å apart. There, at one mean-value k-point, away from Γ, VASP relaxed 17 defect structures with PBEsol, and then, with r²SCAN, the best at each charge that the defect held. A relaxation stops, often at its first step in the second functional, once it is predicted to gain under 4 meV more in the first or 8 meV in the second, and that gain is counted. One that runs out of steps may have up to 50 meV left. The size correction (after Kumagai and Oba) uses a static permittivity of 15 to 24 by axis. Of two sites it is on the one that is lowest at a charge of −1, by 0.14 eV in PBEsol. Its other charges were started only there, and on another site its levels may differ.", "The defect's levels aren't settled, since at a charge of +3 the whole cell rearranged. Started from the same rearrangement, the perfect supercell gains nothing that matters in PBEsol, so the rearrangement is the defect's own, and reaches too far for this cell.", "The study goes on without counting those runs of the defect, so none of the numbers below is settled. That leaves no calculated state at a charge of +3, though one there may be stable. It may lie far lower, so any formation energy below may be far too high, and any charge beyond those that were calculated is a guess. As the Fermi level rises through the gap, the defect's charge goes from +2 to +1, then 0, then −1. (+2/+1) lies 1.79 eV above the valence-band top and 4.10 eV below the conduction-band bottom. (+1/0) lies 1.90 eV above the valence-band top and 3.99 eV below the conduction-band bottom. (0/−1) lies 2.53 eV above the valence-band top and 3.36 eV below the conduction-band bottom. A missing state could only deepen the acceptor level.", "At a charge of −1, it has 2 Ta at 2.06 Å and 3 Sr at 2.58 to 2.64 Å, where O had 2 Ta at 2.15 Å and 3 Sr at 2.54 to 2.63 Å. At a charge of 0, with one unpaired electron and 66% of the atoms' spin on one N, it has 2 Ta at 2.15 Å and 3 Sr at 2.63 to 2.68 Å, where O had 2 Ta at 2.15 Å and 3 Sr at 2.54 to 2.63 Å. At a charge of +1, it has 1 O at 1.56 Å, 2 Ta at 2.12 to 2.31 Å and 2 Sr at 2.72 to 2.76 Å, where O had 2 Ta at 2.15 Å and 3 Sr at 2.54 to 2.63 Å (of which 1 Sr is now 2.82 Å away), and lies 0.4 Å off the site, and 2 O atoms have moved 0.7 to 0.9 Å off their sites. At a charge of +2, with one unpaired electron and 64% of the atoms' spin on one N, it has 1 O at 1.38 Å, 1 Ta at 2.20 Å and 1 Sr at 2.71 Å, where O had 2 Ta at 2.15 Å and 3 Sr at 2.54 to 2.63 Å (of which 2 Sr are now 2.85 to 3.31 Å away and 1 Ta is now 2.50 Å away), and lies 0.4 Å off the site, and one Sr atom has moved 1.2 Å away from the defect's site.", "Formation energy, not settled: 1.74 eV with the Fermi level in mid-gap (−1.54 eV at the valence-band top and −1.20 eV at the conduction-band bottom), under the conditions of growth that favour the defect most, with chemical potentials, counted from the elements at 0 K, of −1.03 eV for N and −3.99 eV for O, in equilibrium with N₂ gas at 1000 K and 1 bar, solid Sr₆Ta₂O₁₁ (structure by analogy), solid Sr₅Ta₄O₁₅ from the Materials Project and solid Sr₂TaO₃N from OQMD. Where the energy is below zero, the defect would form until it had moved the Fermi level.", "At a charge of 0 the defect can capture an electron from the conduction-band bottom, which frees 3.36 eV. Its luminescence isn't settled, since its levels aren't, so these numbers are only for information. The atoms then move, by 2.6 amu^½ Å in mass-weighted distance, and give 1.02 eV to phonons, so the emission peaks at 2.34 eV. Of that relaxation, 0.31 eV is the correction for the cell's size, mostly for the ions' polarisation beyond it. The motion and its forces are only those within the cell. By the forces that set off that motion, the phonons' mean energy is 53 meV, and so the Huang–Rhys factor is 19. That makes the band 0.55 eV wide at half its height in the cold, and 0.62 eV at 300 K. The two states' parabolas cross 1.3 eV up, which is the classical barrier to capture without light. Any error in HSE06's gap passes into these energies.", "At a charge of +3 at least one starting structure didn't settle, or rearranged the whole cell, and is left out.", "These further numbers aren't settled. A state at a charge of +3 isn't counted, since the whole cell rearranged. If it is counted, then by r²SCAN's own states, at +3, +2, +1, 0 and −1, (+3/+2) lies 0.36 eV above the valence-band top.", "The remaining notes are on the crystal's structure and ground state.", "The crystal lies 7 meV per atom above another structure of this formula, one from Alexandria in space group P2_1/c."]}, "run_times": {"this_property": ["Our DFT code, HSE06 single point with band energies (30 atoms, 32 k-points, bands at 2 k-points): 2.7 min on 16 vCPUs (AMD EPYC).", "Our DFT code, r²SCAN single point with band energies (30 atoms, 50 k-points, bands at 4 k-points): 17 s on 4 vCPUs (AMD EPYC).", "Our DFT code, r²SCAN DFPT Γ-point phonons, permittivity and Born charges with their ground state (30 atoms, 32 k-points, further k-points of its own for the field's response): 62 s on 16 vCPUs (AMD EPYC).", "pydefect, finite-size charge corrections, 17 runs: 2 to 3 s each on 4 vCPUs (AMD EPYC), summing to 42 s.", "Its runs, timed or not, include those on the perfect crystal, and any on an element, but not those behind its hull of competing phases."]}}